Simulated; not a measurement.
{"formula": "ScIr2Ga", "space_group": "P4/mmm", "property": "optical response and colour of a metal", "method": {"name": "r²SCAN", "program": "dft", "known_error": "In our tests on 21 metals, its reflectance near 633 nm missed the measured one by 4 percentage points in the median, but by 19 to 28 in copper, TiN and AuAl₂, and in an earlier test by 38 in VN."}, "notes": ["The spectrum is that of independent particles, without local fields or spin–orbit coupling. The free electrons' damping isn't calculated, but taken as 0.1 eV. The transitions between bands are smeared by 0.1 eV, and their lifetimes, which would smooth peaks and dips, are left out.", "A reflectance is a flat surface's at normal incidence, and the colour is that of its mirror reflection in daylight. They and ε are means over polarisations. The film is free-standing and has that mean ε, and the sunlight is AM1.5G. The sphere is far smaller than the wavelength, and a value for a range is a mean over photon energy. The dip is the lowest clear local minimum from 390 to 750 nm, and its place is only rough.", "The lowest plasmon is taken as the first energy at which ε₁ rises through zero with an ε₂ under 2, or under 5 if that zero is sharp. The strongest peak of energy loss can lie far higher. Over 8 eV ε₁ often grazes zero, so the plasmon can be many eV wide, and another zero could have counted. Its energy hasn't been tested against measurement."], "values": {"unscreened_plasma_energy_of_free_electrons_eV": 3.68, "least_unscreened_plasma_energy_over_polarisations_eV": 0.99, "polarisation_of_plasmon_and_onset": "across c", "lowest_plasmon_eV": 13.52, "interband_onset_eV": null, "reflectance_percent": {"450 nm": 46, "550 nm": 56, "633 nm": 52, "650 nm": 51}, "permittivity_at_633_nm": {"ε1": 10, "ε2": 23}, "dip_in_reflectance": {"wavelength_nm": 400, "reflectance_percent": 38}, "interband_ε2": {"0.5 eV": 23, "0.75 eV": 23, "1 eV": 26, "1.25 eV": 27, "1.5 eV": 23, "2 eV": 23, "3 eV": 11, "5 eV": 14}, "colour_CIELAB": {"L*": 79, "a*": -5, "b*": 8, "C*": 10}, "sunlight_absorbed_by_an_opaque_piece_percent": 47, "daylight_through_a_10_nm_film_percent": 19, "width_of_hyperbolic_range_eV": 0.21, "absorption_of_a_small_sphere_in_water_um2_per_um3": {"400 to 700 nm": 13, "700 to 1350 nm": 5.0}, "mean_interband_ε2_from_800_to_2500_nm": 25}, "structure": {"cell": {"a": 3.149, "c": 6.106}, "sites": [["Sc", "1a", 0, 0, 0], ["Ir", "2h", 0.5, 0.5, 0.2646], ["Ga", "1b", 0, 0, 0.5]], "relaxed_in": "r²SCAN", "starting_structure": "a calculated one from the Open Quantum Materials Database"}, "ground_state": {"method": "r²SCAN", "program": "dft", "energy_above_hull_meV_per_atom": 53, "magnetic_order": "none"}, "notes_on_the_results": {"notes": ["The free electrons' plasma energy is 3.68 eV (4.5 across c and 1.0 along c). The plasmon is given for light polarised across c, where the crystal conducts best. That polarisation's ε₁ first rises through zero at 1.12 eV, but with an ε₂ of 19 that is too damped to count as a plasmon. The lowest zero that is sharp, or has little loss, is the plasmon at 13.52 eV.", "Up to 8 eV, the mean ε₂ of the transitions between bands has local peaks of 29 at 1.2 eV, 27 at 2.2 eV and 17 at 4.4 eV. For light polarised across c, the ε₂ of the transitions between bands is already over 1 at 0.3 eV, the lowest energy that is looked at, so no onset is given. A clear window, in which it stays under 1 just above the plasmon, is looked for only where the plasmon lies under 5 eV.", "At 633 nm, depending on the polarisation, it reflects 49% across c and 58% along c, a contrast of 9 points.", "Between 0.5 and 5 eV, a small sphere of it in water absorbs with its most prominent peak at 2.99 eV, where its cross-section for each volume is 21 μm² per μm³ and ε is 3.2 + 11i for the polarisation that absorbs most. By 5 eV that cross-section has risen further, to 36. The sphere's plasmon needs ε₁ near −3.5 and a small ε₂.", "From 0.3 eV, the lowest energy that is looked at, to 0.51 eV the crystal is hyperbolic: ε₁ is negative for one polarisation and positive for another, and in both larger in size than ε₂. The loss matters least at 0.30 eV, where ε is −169 + 94i across c and 40 + 19i along c. Its upper end is set by the negative ε₁, and just beyond it ε is −41 + 41i across c.", "The remaining notes are on the crystal's structure and ground state.", "The crystal lies 53 meV per atom above another structure of this formula, one from the Materials Project in space group Fm-3m."]}, "run_times": {"this_property": ["r²SCAN single point with independent-particle optics (4 atoms, 968 k-points, 484-point k-mesh for the optics, 65 bands, k·p interpolation between the k-points): 66 s on 4 vCPUs (Intel Xeon)."]}}